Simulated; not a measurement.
{"formula": "HfGa2Al6", "space_group": "C2/m", "property": "electric field gradients and quadrupole couplings", "method": {"name": "r²SCAN", "program": "dft", "known_error": "In our tests on 74 crystals, 83 quadrupole couplings of various elements lay typically 10% from the measured ones, and within 25% four times in five, though small ones can be far off."}, "notes": ["The gradients are for atoms at rest. Vzz is the tensor's principal value of largest size. A coupling is the size of eQVzz/h, for the isotope's tabulated quadrupole moment Q (Stone, IAEA, INDC(NDS)-0833, 2021). A site's number counts its element's sites in the structure's order.", "Spin–orbit coupling is left out, which can move the gradients at and beside Hf. In our tests it moved some heavy elements' by next to nothing, and Bi's in Bi₂Se₃ by over half."], "caution": "Some of these results are doubtful; see the notes after them.", "structure": {"cell": {"a": 9.711, "b": 3.872, "c": 8.514, "beta": 110.05}, "sites": [["Hf", "2a", 0, 0, 0], ["Ga", "4i", 0.3429, 0, 0.7615], ["Al", "4i", 0.0165, 0, 0.6678], ["Al", "4i", 0.3232, 0, 0.1084], ["Al", "4i", 0.3335, 0, 0.4398]], "relaxed_in": "r²SCAN", "starting_structure": "a calculated one from the Alexandria database"}, "values": {"sites": {"Hf": {"Vzz_1e21_V_per_m2": -13.4, "asymmetry": 0.31, "isotope": "177Hf", "quadrupole_coupling_size_MHz": 1088, "highest_NQR_line_MHz": 231}, "Ga": {"Vzz_1e21_V_per_m2": 6.14, "asymmetry": 0.18, "isotope": "69Ga", "quadrupole_coupling_size_MHz": 25.4, "highest_NQR_line_MHz": 12.8}, "Al1": {"Vzz_1e21_V_per_m2": -1.7, "asymmetry": 0.64, "Vzz_axis": "along its bonds to Al and Hf", "isotope": "27Al", "quadrupole_coupling_size_MHz": 6.04, "highest_NQR_line_MHz": 1.7}, "Al2": {"Vzz_1e21_V_per_m2": 1.65, "asymmetry": 0.27, "Vzz_axis": "along its bonds to Al and Ga", "isotope": "27Al", "quadrupole_coupling_size_MHz": 5.87, "highest_NQR_line_MHz": 1.73}, "Al3": {"Vzz_1e21_V_per_m2": -1.77, "asymmetry": 1.0, "isotope": "27Al", "quadrupole_coupling_size_MHz": 6.28, "highest_NQR_line_MHz": 1.66}}}, "ground_state": {"method": "r²SCAN", "program": "dft", "energy_above_hull_meV_per_atom": 87, "magnetic_order": "none"}, "notes_on_the_results": {"notes": ["By Löwdin's projections, Al1's p orbital along the axis of Vzz holds 0.76 electrons, and the two across it 0.66 each on average; Al2's p orbital along the axis of Vzz holds 0.63 electrons, and the two across it 0.72 each on average; Al3's p orbital along the axis of Vzz holds 0.71 electrons, and the two across it 0.62 each on average. These counts move charge from anions to cations, so they compare only between sites with like neighbours, and to about 0.03 electron. In our tests an imbalance of under 0.2 electron followed the gradient poorly.", "At Hf and Ga, a coarser mesh of k-points may change the gradient by up to a quarter, or by 0.04 × 10²¹ V/m² where it is small.", "Where the asymmetry is near 1, Vzz's sign and axis say little."]}, "run_times": {"this_property": ["r²SCAN single point with electric field gradients, 2 runs (9 atoms): 15 s (1,458 k-points) and 24 s (2,904 k-points) on 16 vCPUs (AMD EPYC).", "r²SCAN single point (9 atoms, 675 k-points): 11 s on 16 vCPUs (AMD EPYC).", "Together these used 13 vCPU-minutes."]}}